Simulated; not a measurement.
{"formula": "Ca2YAgTe4", "space_group": "P2/m", "property": "band gap under pressure", "method": {"name": "r²SCAN+rVV10, from cells of slightly less and more volume with the shape and atoms relaxed, at 0 K", "program": "dft", "known_error": "In our tests of r²SCAN on nine mostly stiff crystals without moments, the gap's dE/d ln V was on average 1.0 eV from the measured one and its dE/dP 7 meV per GPa, though a soft crystal's error per GPa can be many times that."}, "notes": ["The slopes leave out spin–orbit coupling, which can change them.", "The remaining notes are on the crystal's structure and ground state.", "r²SCAN+rVV10 puts Cu's and Ag's filled d levels too high, so such a compound's gap is typically 0.6 to 1.1 eV too narrow, and can close."], "structure": {"cell": {"a": 7.625, "b": 4.421, "c": 7.646, "beta": 109.69}, "sites": [["Ag", "1a", 0, 0, 0], ["Ca", "1e", 0.5, 0.5, 0], ["Ca", "1g", 0.5, 0, 0.5], ["Y", "1f", 0, 0.5, 0.5], ["Te", "2m", 0.2437, 0, 0.7455], ["Te", "2n", 0.2371, 0.5, 0.2452]], "relaxed_in": "r²SCAN+rVV10", "starting_structure": "a calculated one from the Alexandria database"}, "values": {"gap_slope_with_pressure_meV_per_GPa": -58.0, "gap_slope_with_log_volume_eV": 2.79, "least_direct_gap_slope_with_log_volume_eV": 1.94, "hydrostatic_bulk_modulus_GPa": 48.2}, "ground_state": {"method": "r²SCAN+rVV10", "program": "dft", "energy_above_hull_meV_per_atom": 62, "band_gap_eV": 0.71, "band_gap_with_spin_orbit_eV": 0.64, "magnetic_order": "none"}, "notes_on_the_results": {"notes": ["With 2% less and more volume (steps of 0.02 in ln V), and the shape and atoms relaxed, the pressure changes by +1.01 and −0.92 GPa, which is a bulk modulus of 48.2 GPa. Each 1% of volume changes a by 0.32%, b by 0.33% and c by 0.34%, and the angles too.", "The r²SCAN+rVV10 gap changes by −56 meV when squeezed and by +56 meV when stretched, so dE/d ln V is 2.79 eV and dE/dP is −58.0 meV per GPa.", "The least direct gap changes by −39 meV when squeezed and by +39 meV when stretched, so its dE/d ln V is 1.94 eV and its dE/dP is −40.2 meV per GPa."]}, "run_times": {"this_property": ["r²SCAN+rVV10 relaxation in a fixed cell, 7 runs (8 atoms, 144 k-points): from 7 s (1 step) to 15 s (3 steps) on 16 vCPUs (AMD EPYC), summing to 79 s.", "r²SCAN+rVV10 single point with band energies, 3 runs (8 atoms, 96 k-points, bands at 48 k-points): 4 to 9 s each on 16 vCPUs (AMD EPYC), summing to 21 s.", "Together these used 27 vCPU-minutes."]}}